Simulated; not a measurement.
{"formula": "CeCu2Si2", "space_group": "I4/mmm", "property": "relaxed structure and ground state", "method": {"name": "r²SCAN", "program": "dft", "in_general": "The crystal is relaxed with density functional theory in a plane-wave PAW code, using r²SCAN, a meta-GGA functional, with spin. DFT starts from a learned potential's guess (PET-MAD or PET-OMat) where that lies near the starting structure, and from the starting structure too where the guess goes far. A few collinear magnetic orders are tried wherever a moment survives, and the relaxation keeps the starting symmetry unless such an order lowers it. All this is at 0 K, for perfectly ordered crystals, without zero-point energy, spin–orbit coupling, a Hubbard U or long-range dispersion forces."}, "notes": ["r²SCAN leaves the 4f electron of trivalent Ce at the Fermi level, which can make an insulator a metal. A partly filled 4f shell has several states in r²SCAN, and a calculation can end in one that is up to 0.1 eV per atom above the lowest."], "caution": "Some of these results are doubtful; see the notes after them.", "structure": {"cell": {"a": 4.065, "c": 9.925}, "sites": [["Ce", "2a", 0, 0, 0], ["Cu", "4d", 0, 0.5, 0.25], ["Si", "4e", 0, 0, 0.3789]], "relaxed_in": "r²SCAN", "starting_structure": "a measured one from the Crystallography Open Database", "before_relaxation": {"space_group": "I4/mmm", "cell": {"a": 4.092, "c": 9.91}, "sites": [["Ce", "2a", 0, 0, 0], ["Cu", "4d", 0, 0.5, 0.25], ["Si", "4e", 0, 0, 0.3794]]}}, "values": {"volume_Å3_per_atom": 16.4, "density_g_per_cm3": 6.55, "formation_energy_eV_per_atom": -0.612, "cohesive_energy_eV_per_atom": 4.83, "band_gap_eV": 0.0, "magnetic_order": "antiferromagnetic", "net_spin_moment_μB_per_formula_unit": 0.0, "largest_atomic_spin_moment_μB": 0.8}, "measured": ["Measured at 198 K: a = 4.092 Å and c = 9.910 Å (Cao et al., Crystal Growth & Design, 2011; COD 4500157). The relaxed volume is 1.2% smaller. In the measured cell, the relaxed fractional coordinates put every atom within 0.01 Å of its measured place."], "notes_on_the_results": {"notes": ["Relaxed CeCu₂Si₂: space group I4/mmm, 5 atoms in the primitive cell, 16.40 Å³ per atom, 6.55 g/cm³", "Neighbours: Ce has 8 Si at 3.12 Å and 8 Cu at 3.21 Å. Cu has 4 Si at 2.40 Å, 4 Cu at 2.87 Å and 4 Ce at 3.21 Å. Si has 4 Cu at 2.40 Å, 1 Si at 2.40 Å and 4 Ce at 3.12 Å.", "Formation energy: −0.612 eV per atom, from fcc Ce (space group Fm-3m), fcc Cu (space group Fm-3m) and Si (space group Fd-3m).", "Magnetism: antiferromagnetic, with no net moment. Spins are opposed in half of the Ce–Ce pairs at 4.06 Å and in 2/3 at 5.74 Å. The spins form alternating (101) layers, 3.8 Å apart. The moments within atomic spheres, whose radii are about 0.4 of each atom's shortest bond and so grow with it, are Ce ±0.80 μB.", "This is the lowest state found from five collinear starts. On the structure relaxed from parallel spins, rougher runs with fewer k-points give the states these energies in meV per Ce, by the share of Ce–Ce pairs that are opposed: this order (half at 4.06 Å and 2/3 at 5.74 Å), −98; all at 4.06 Å and 1/3 at 5.74 Å, −0.5; parallel, 0; none at 4.06 Å and 2/3 at 5.74 Å, +1.9. With each relaxed and with the full k-points, this state lies 9.5 meV per Ce below parallel spins. The list leaves out the state without moments, which lies at +122.", "The list's differences are far larger than the final runs', so its states probably have other fillings of the orbitals, and those differences aren't couplings of the spins.", "Band gap (r²SCAN): none, so it is a metal. The density of states at the Fermi level, averaged over about 0.1 eV, is 0.42 per eV per atom."]}, "run_times": {"this_calculation": ["r²SCAN single point, 9 runs: from 13 s (5 atoms, 400 k-points, light settings) to 94 s (5 atoms, 1,125 k-points, spin-polarised) on 4 vCPUs, summing to 5.5 min.", "r²SCAN single point, 4 runs (10 atoms, spin-polarised): from 13 s (256 k-points, light settings) to 12 min (576 k-points) on 16 vCPUs, summing to 18 min.", "r²SCAN relaxation (5 atoms, 512 k-points, spin-polarised, 7 steps): 2.4 min on 4 vCPUs (Intel Xeon).", "r²SCAN relaxation, 3 runs (spin-polarised): from 22 s (5 atoms, 1,125 k-points, 3 steps) to 7.2 min (10 atoms, 240 k-points, 4 steps) on 16 vCPUs, summing to 8.8 min.", "r²SCAN single point with band energies (10 atoms, 576 k-points, bands at 420 k-points, spin-polarised): 1.9 min on 16 vCPUs (AMD EPYC).", "Together these used 8.2 vCPU-hours."]}}